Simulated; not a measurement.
{"formula": "ZrI2Br", "space_group": "Cmcm", "property": "band gap", "method": {"name": "HSE06, without phonons or spin–orbit coupling", "program": "dft", "known_error": "We have no test on such magnets, and in our tests on 44 magnetic insulators of 3d metals HSE06 missed the measured gap by 0.7 eV on average."}, "notes": ["Whether the gap is direct is judged in the zone of the magnetic cell, which is twice as large as the crystal's primitive cell and folds its bands.", "Spin–orbit coupling, which is left out, may narrow this gap.", "In our tests on 207 iodides, it took 0.2 eV off the gap in the median, and up to 0.5.", "HSE06 with spin–orbit coupling isn't set up here for magnets.", "The remaining notes are on the crystal's structure and ground state.", "Without a U, r²SCAN+rVV10 can turn an insulating oxide or halide with moments into a metal.", "r²SCAN+rVV10 can give a metal moments that are too large, or that the real one lacks, and can choose the wrong order."], "caution": "The crystal's structure or ground state is in some doubt; see the notes after the results.", "structure": {"cell": {"a": 12.912, "b": 6.929, "c": 6.42}, "sites": [["Zr", "4a", 0, 0, 0], ["I", "8g", 0.1609, 0.1817, 0.25], ["Br", "4c", 0, 0.6869, 0.25]], "relaxed_in": "r²SCAN+rVV10", "starting_structure": "a calculated one from the Open Quantum Materials Database"}, "values": {"band_gap_eV": 0.61, "gap_type": "indirect", "least_direct_gap_eV": 0.95, "band_gap_with_spin_orbit_eV": null, "sizes_of_the_largest_moments_within_atomic_spheres_μB": {"Zr": 0.24}}, "ground_state": {"method": "r²SCAN+rVV10", "program": "dft", "energy_above_hull_meV_per_atom": 6, "band_gap_eV": 0.0, "band_gap_with_spin_orbit_eV": 0.0, "magnetic_order": "antiferromagnetic", "kind_of_order_is_decided_in_this_method": false}, "notes_on_the_results": {"notes": ["The structure was relaxed as a metal's, since r²SCAN+rVV10 leaves it no gap.", "The remaining notes are on the crystal's structure and ground state.", "An estimate puts this formula's other structure higher. It rests on a stored DFT result in the DFT code's r²SCAN, shifted by a fit to the scale of the DFT code's r²SCAN+rVV10. Only the shift depends on a structure that a learned potential relaxed.", "The magnetic order is undecided, since the lowest states are too close to rank with confidence."]}, "run_times": {"this_property": ["HSE06 single point (16 atoms, 32 k-points, spin-polarised): 35 s on 32 vCPUs (AMD EPYC).", "HSE06 single point with band energies, 11 runs (16 atoms, 32 k-points, spin-polarised): from 47 s (bands at 6 k-points) to 3.3 min (bands at 17 k-points) on 32 vCPUs, summing to 15 min.", "Together these used 8.2 vCPU-hours."]}}